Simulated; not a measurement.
{"film": "amorphous Y₂Si₂O₇", "guest": "K", "charge": "+1", "method": "Plane-wave PAW DFT in our DFT code, at Γ, in fixed periodic cells with one added atom of the guest. Many starts were proposed by a learned potential, and r²SCAN found every structure here, with a cutoff of 330 eV, coarse grids and a held total spin. Energies are single points at those structures, with a free spin and the program's search for lower electronic states, in r²SCAN, r²SCAN+rVV10 and PBEsol at 570 eV, and in HSE06 and DD-PBE0 at 510 eV. (The cutoffs are smooth, and the program's warnings quote their upper ends, 10% higher.) Another method may prefer another site, spin or path than r²SCAN's. DD-PBE0 is PBE0 with 1/ε∞ of exact exchange, here 0.32. A full shell with a wide gap was tested for a magnetic state only in r²SCAN. There is no spin–orbit coupling, and no thermal or zero-point term. A cell's highest filled and lowest empty Kohn–Sham levels are given where they lie at the guest, shifted for its images, which can put them outside the gap.", "cells": "The film is modelled by 5 periodic cells, with no surface, which were chosen from 8 for a low energy and a wide gap. They were quenched from the melt, with springs to keep hot anions from pairing: 5 by the learned potential NEP89, under 1 GPa, at a median of about 9 K/ps. The learned potential PET-MAD-S 1.6 then annealed each briefly and kept whichever of 210 or more local disturbances lowered it, and r²SCAN+rVV10 relaxed it to zero stress. This record uses 2 of them.", "check_against_measurements": "This film and charge haven't been checked. In the method's main check, which it missed, singly charged ions' barriers in SiO₂ and As₂Se₃ were about a quarter too low. Six looser comparisons were from 56% too low to 31% too high, and four disputed or doubtful measurements were missed by factors of 2 to 9.", "known_errors": "Cells' barriers scatter by a median 21% of their mean. A missed chain leaves a barrier too high, and a missed site too low. Searched twice as hard from another seed, 11 barriers under 2.8 eV moved by a mean of 7% (37% at worst). Higher ones are usually too high: 11 moved by a mean of 12% (39% at worst), mostly downwards. The RPA, at r²SCAN's structures, differed from 113 full shells' barriers by a mean of 4%, and VASP's r²SCAN from 14 barriers by 1%. In cells four times as large, 9 barriers at charge +1 moved by a mean of 1.4%, and 3 other saddles weren't found again. Real films have rarer and deeper traps, and other defects, than a few small cells do.", "film_alone": {"atoms_in_a_cell": {"O": 70, "Si": 20, "Y": 20}, "density_g_per_cm3": 4.04, "r²SCAN_permittivity_at_Γ_as_a_median_of_three_cells": {"static": 10.99, "optical": 3.09}, "gap_at_Γ_eV": {"r²SCAN": 4.9, "r²SCAN+rVV10": 4.79, "PBEsol": 4.26, "HSE06": 6.02, "DD-PBE0": 7.46}}, "definitions": "A cell's barrier is the highest top on the lowest chain of hops found that takes the guest from its lowest site to a site at least 10 Å away, and counts from the lowest site. The search, in r²SCAN, pulled the guest from the low sites in many directions, ran elastic bands between some of them, converged the saddles that mattered, and relaxed to both sides of each. The other methods were run only at the first site and r²SCAN's one or two highest tops, so they can miss their own highest. It's that atom's own barrier, with no field and no other defect. The charge is the whole cell's, and the barrier has no correction for its images. The film's strain energy is that of its atoms as they stand, with the guest taken away, over the untouched film. Its lasting change compares the last site with the first, each emptied and relaxed. Two of the film's atoms count as bonded up to 0.33 Å over their covalent radii's sum, unless both are Si, Ge, B or P and they share two or more N, O or C neighbours. A bond is listed as broken or made only if their distance also changes by over 0.5 Å, and a metal's contacts with metals, Si or Ge aren't listed.", "this_charge's_mean_energy_over_the_stablest_at_mid-gap_eV": {"r²SCAN": 0.0, "HSE06": 0.0}, "mean_barrier_eV": {"r²SCAN": 3.57, "r²SCAN+rVV10": 3.56, "PBEsol": 3.3, "HSE06": 3.58, "DD-PBE0": 3.57}, "methods_spread_percent_of_r²SCAN's": 8, "methods_agree_on_the_cells'_order": true, "rates": {"about": "log₁₀ of the rate a second of such a move, from each method's mean barrier, with an assumed prefactor of 10¹³ a second, no field, and the film and the charge unchanged. An error of 0.2 eV is 1.5 powers of ten at 400 °C.", "100 °C": {"r²SCAN": -35.2, "r²SCAN+rVV10": -35.1, "PBEsol": -31.6, "HSE06": -35.4, "DD-PBE0": -35.2, "r²SCAN's_slowest_and_fastest_cells": [-38.5, -32.0]}, "400 °C": {"r²SCAN": -13.7, "r²SCAN+rVV10": -13.7, "PBEsol": -11.7, "HSE06": -13.8, "DD-PBE0": -13.7, "r²SCAN's_slowest_and_fastest_cells": [-15.6, -11.9]}}, "by_cell": {"cell 1": {"search": "3 paths that a learned potential proposed, 216 pulls and 10 bands met 63 sites and 15 converged saddles, in 8,201 force calls, of which the last 4,754 gained little or nothing.", "barrier_eV": {"r²SCAN": 3.81, "r²SCAN+rVV10": 3.8, "PBEsol": 3.49, "HSE06": 3.82, "DD-PBE0": 3.79, "RPA on r²SCAN's orbitals, at Γ only, with a screening cutoff of 400 eV": 3.8}, "r²SCAN": {"lowest_site": {"film's_bonds_changed": "none", "neighbours_Å": "O 2.46, O 2.75, O 2.85, O 3.00, O 3.01, O 3.04, O 3.04, O 3.06, Si 3.08, O 3.20", "guest's_Bader_charge_e": 0.86, "cell's_moment_μB": 0, "film's_strain_energy_eV": 0.5, "atoms_within_3.6_Å_of_the_guest_xyz": "O -1.68 1.80 -0.04; O 1.32 -0.94 -2.23; O 0.72 1.77 -2.12; O 2.61 1.28 0.73; O -1.38 -1.68 2.08; O 0.77 -0.35 2.91; O -1.62 0.17 -2.57; O 0.96 -2.61 1.28; Si 0.18 -1.80 2.50; O 0.59 2.92 1.17; O -2.98 -1.41 -0.82; O -1.94 1.22 2.51; Y 2.89 0.52 -1.78; Si -2.34 2.24 1.32; Si -2.47 -1.15 -2.32"}, "highest_top": {"distance_from_the_lowest_site_Å": 6.3, "film's_bonds_changed_since_then": {"broken": {"Y–O": 9}, "made": {"Y–O": 11}}, "neighbours_Å": "O 2.38, O 2.43, O 2.49, O 2.60, O 2.73, O 2.98, O 3.06", "guest's_Bader_charge_e": 0.82, "cell's_moment_μB": 0, "film's_strain_energy_eV": 3.4, "atoms_within_3.6_Å_of_the_guest_xyz": "O 1.44 1.40 1.28; O -0.78 -2.27 -0.36; O 0.64 1.61 -1.78; O -2.03 -0.86 1.38; O 1.93 -1.59 1.10; Si -1.52 -2.31 1.08; O -1.79 0.56 -2.32; Si 0.28 2.34 1.83; O -0.54 2.96 0.58; Y 0.46 -0.09 -3.19; Y -1.58 2.49 -1.34; O -0.66 1.49 2.83; O 1.26 -2.24 -2.03; Si -0.16 -2.93 -1.68; Si 1.17 -2.05 2.45; O -0.31 -2.72 2.13"}, "hops": [{"top_eV": 2.4, "neighbours_at_the_top_Å": "O 2.29, O 2.47, O 2.65, O 2.67, O 3.28", "next_site_eV": 2.08, "neighbours_there_Å": "O 2.33, O 2.50, O 2.59, O 2.66, O 2.81, Y 2.97, O 2.98, O 3.02, O 3.08, O 3.29", "guest_moves_Å": 4.1, "film's_largest_move_Å": 1.6, "lesser_sites_passed": 1}, {"top_eV": 3.81, "neighbours_at_the_top_Å": "O 2.38, O 2.43, O 2.49, O 2.60, O 2.73, O 2.98, O 3.06", "next_site_eV": 3.39, "neighbours_there_Å": "O 2.40, O 2.43, O 2.54, O 2.56, O 2.81, O 2.87, O 2.95, Y 3.12", "guest_moves_Å": 2.4, "film's_largest_move_Å": 1.6}, {"top_eV": 3.62, "neighbours_at_the_top_Å": "O 2.41, O 2.49, O 2.54, O 2.74, Y 2.81, O 2.87, O 2.91, Si 2.92, O 3.02, O 3.10", "next_site_eV": 0.0, "neighbours_there_Å": "O 2.46, O 2.75, O 2.85, O 3.00, O 3.01, O 3.04, O 3.04, O 3.06, Si 3.08, O 3.20", "guest_moves_Å": 5.5, "film's_largest_move_Å": 1.9, "lesser_sites_passed": 1}], "film's_bonds_changed_at_the_end": "none", "lasting_change_in_the_film_eV": 0.0}}, "cell 2": {"search": "5 paths that a learned potential proposed, 265 pulls (4 of them drawing together atoms of the film that had lost a bond) and 7 bands met 87 sites and 30 converged saddles, in 10,722 force calls, of which the last 7,292 gained little or nothing.", "barrier_eV": {"r²SCAN": 3.33, "r²SCAN+rVV10": 3.33, "PBEsol": 3.1, "HSE06": 3.33, "DD-PBE0": 3.35}, "r²SCAN": {"lowest_site": {"film's_bonds_changed": {"broken": {"Y–O": 12, "Si–O": 2}, "made": {"Y–O": 12, "Si–O": 2}}, "neighbours_Å": "O 2.57, O 2.61, O 2.62, O 2.65, O 2.65, O 2.69, O 2.79, O 2.97", "guest's_Bader_charge_e": 0.84, "cell's_moment_μB": 0, "film's_strain_energy_eV": 0.12, "atoms_within_3.6_Å_of_the_guest_xyz": "O -1.67 -1.64 1.07; O 0.33 -1.83 -1.83; O -1.47 2.05 -0.71; O 1.12 -1.39 1.95; O 1.34 1.63 1.60; O 1.28 2.16 -0.98; O -2.17 -0.96 -1.47; O 2.58 -0.94 -1.14; Si -2.84 -1.17 0.11; Si 2.24 2.17 0.41; Si -0.19 2.92 -1.26; Si -1.19 -1.94 -2.45; Si 1.90 -1.96 -2.20; O -1.92 1.75 2.45; Y 3.16 -1.32 1.03; O -3.56 0.26 0.35"}, "highest_top": {"distance_from_the_lowest_site_Å": 5.2, "film's_bonds_changed_since_then": {"broken": {"Y–O": 5}, "made": {"Y–O": 6}}, "neighbours_Å": "O 2.29, O 2.57, Si 2.58, O 2.58, O 2.58, O 2.62, O 2.71, Y 2.99, O 3.11", "guest's_Bader_charge_e": 0.8, "cell's_moment_μB": 0, "film's_strain_energy_eV": 1.77, "atoms_within_3.6_Å_of_the_guest_xyz": "O 0.16 1.76 -1.46; O -2.23 1.13 -0.59; Si 0.99 -1.92 1.41; O 1.91 -1.73 0.06; O -0.64 -2.10 1.35; O 1.97 1.63 0.59; O 1.44 -0.61 2.21; Si 1.26 2.56 -0.49; Si -1.43 1.79 -1.82; Y -2.81 -0.73 0.73; O -0.63 1.57 2.61; O 2.31 0.17 -2.52; O -1.61 0.78 -3.10; Y 3.41 -0.01 1.08"}, "hops": [{"top_eV": 3.33, "neighbours_at_the_top_Å": "O 2.29, O 2.57, Si 2.58, O 2.58, O 2.58, O 2.62, O 2.71, Y 2.99, O 3.11", "next_site_eV": 0.59, "neighbours_there_Å": "O 2.56, O 2.58, O 2.60, O 2.66, O 2.69, O 2.70, O 2.76, O 3.13", "guest_moves_Å": 6.4, "film's_largest_move_Å": 1.5, "lesser_sites_passed": 3}, {"top_eV": 2.2, "neighbours_at_the_top_Å": "O 2.40, O 2.46, O 2.64, O 2.71, O 2.97, Y 2.99", "next_site_eV": 0.41, "neighbours_there_Å": "O 2.54, O 2.58, O 2.62, O 2.68, O 2.69, O 2.70, O 2.85, O 3.15", "guest_moves_Å": 0.2, "film's_largest_move_Å": 1.5, "lesser_sites_passed": 2}, {"top_eV": 3.32, "neighbours_at_the_top_Å": "O 2.31, O 2.48, O 2.54, Si 2.56, O 2.58, O 2.62, O 2.70, Y 3.14", "next_site_eV": 1.96, "neighbours_there_Å": "O 2.39, O 2.44, O 2.53, O 2.55, O 2.71, O 2.76, O 2.86", "guest_moves_Å": 3.6, "film's_largest_move_Å": 0.6}, {"top_eV": 3.16, "neighbours_at_the_top_Å": "O 2.35, O 2.39, O 2.42, O 2.46, O 2.75, Y 2.81, O 3.10, O 3.11", "next_site_eV": 1.34, "neighbours_there_Å": "O 2.47, O 2.52, O 2.54, O 2.64, O 2.67, O 2.71, O 2.77, O 2.92, O 3.27", "guest_moves_Å": 2.9, "film's_largest_move_Å": 0.9}, {"top_eV": 3.1, "top_is": "the highest point of a pull or a band, as no saddle converged", "neighbours_at_the_top_Å": "O 2.28, O 2.42, O 2.50, O 2.51, O 2.52, O 2.77, Y 2.78", "next_site_eV": 1.1, "neighbours_there_Å": "O 2.57, O 2.59, O 2.60, O 2.62, O 2.70, O 2.75, O 2.78, O 2.96, O 3.29", "guest_moves_Å": 0.3, "film's_largest_move_Å": 1.4}, {"top_eV": 3.27, "neighbours_at_the_top_Å": "O 2.27, O 2.35, O 2.44, O 2.50, O 2.56, O 2.83, O 3.01", "next_site_eV": 2.73, "neighbours_there_Å": "O 2.41, O 2.44, O 2.45, O 2.49, O 2.60, O 2.65, O 2.66, Si 2.66, O 2.73", "guest_moves_Å": 4.3, "film's_largest_move_Å": 1.4, "lesser_sites_passed": 1}], "film's_bonds_changed_at_the_end": {"broken": {"Y–O": 8}, "made": {"Y–O": 12}}, "lasting_change_in_the_film_eV": 0.0}}}, "doubts": ["Some of these results are doubtful; see the notes after them."], "notes_on_the_results": {"doubts": ["In cell 1 the guest leaves the film damaged, so a lower way probably exists, which may be a collective one."]}, "run_times": ["further relaxations at one charge, in r²SCAN at the searches' cutoff, in our DFT code, 2 runs (111 atoms): 1,135 to 1,201 s each on 8 vCPUs (Intel Xeon).", "a stretch of the search for hops, in r²SCAN at the searches' cutoff, in our DFT code, 5 runs (111 atoms): 4,086 to 7,479 s each on 16 vCPUs (AMD EPYC, Intel Xeon).", "searches for saddles and their ends with a learned potential, and not DFT, 4 runs (111 atoms): 283 to 787 s each on one shared H100.", "saddles from proposed paths, in r²SCAN at the searches' cutoff, in our DFT code, 2 runs (111 atoms): 1,812 to 2,911 s each on 8 vCPUs (Intel Xeon).", "single points in r²SCAN, with the search for lower states, in our DFT code, 7 runs (110 to 111 atoms): 92 to 915 s each on 8 vCPUs (AMD EPYC, AMD EPYC 9755, Intel Xeon).", "single points in r²SCAN, then r²SCAN+rVV10, then PBEsol, with the search for lower states, in our DFT code, 6 runs (111 atoms): 103 to 230 s each on 8 vCPUs (AMD EPYC, Intel Xeon).", "single points in HSE06, then DD-PBE0, with the search for lower states, in our DFT code, 6 runs (111 atoms): 15 to 24 s each on one H100.", "relaxations of the film with the guest taken out, in r²SCAN at the searches' cutoff, in our DFT code, 2 runs (110 atoms): 451 to 720 s each on 4 vCPUs (Intel Xeon).", "single point with r²SCAN, then the RPA, in our DFT code, 3 runs (111 atoms): 46 to 47 s each on one H100."]}